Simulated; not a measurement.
{"formula": "RbSn2Br5", "space_group": "I4/mcm", "property": "an insulator's band gap by Slater's half-occupation idea, a semilocal stand-in for GW", "method": {"name": "the DFT-1/2 method, starting from the crystal as relaxed in r²SCAN+rVV10", "program": "VASP 6.6.1; Quantum ESPRESSO 7.5 for the free atoms' tabulated potentials", "run_in": "PBEsol-1/2", "in_general": "Ferreira, Marques and Teles's method (2008) adds to PBEsol the change in an atom's potential on losing half an electron, cut off to give the widest gap. It is self-consistent, without spin–orbit coupling. Against Tran and Blaha's measured gaps (2017), ours average 0.3 eV too wide for 32 semiconductors (at worst 1.0), and too narrow for five wide-gap oxides (0.5), seven wide-gap halides (1.0), and copper(I) oxide and halides (0.9). Quantum ESPRESSO's atomic code gives that change in the potential, and VASP the levels. Our own scripts trim the change, add it to the PAW data, choose the shells and radii, and find the band edges.", "caveats": ["Its base functional and its rule for d shells were kept here partly because the alternatives overshot measured gaps further, and this crystal may have been among those compared."]}, "values": {"band_gap_in_PBEsol-1/2_in_eV": 3.51, "excess_of_the_least_direct_gap_over_the_band_gap_in_PBEsol-1/2_in_eV": 0.12}, "structure": {"cell": {"a": 8.355, "c": 14.604}, "sites": [["Rb", "4a", 0, 0, 0.25], ["Sn", "8h", 0.1777, 0.6777, 0], ["Br", "4c", 0, 0, 0], ["Br", "16l", 0.1605, 0.6605, 0.364]], "relaxed_in": "r²SCAN+rVV10", "starting_structure": "a calculated one from the Materials Project"}, "notes_on_the_results": {"notes": ["Band gap in PBEsol-1/2, by VASP, on the structure that r²SCAN+rVV10 gave: 3.51 eV, indirect, from a point near k = (0.27, 0.27, 0.95) to the zone-boundary point k = (0, 0, 1). At their nearest, the two edges' k-points lie 0.29 Å⁻¹ apart. The least direct gap is 3.64 eV, at the zone-boundary point k = (0, 0, 1). Here k is in the reciprocal axes of the conventional cell.", "In plain PBEsol, the valence top's projection on the atoms' orbitals is 69% Br p and 26% Sn s. Half an electron was taken from each of Br 4p and Sn 5s.", "The radii were scanned on a coarser k-mesh, where plain PBEsol gives a gap of 2.21 eV. Each shell was scanned with the other kept shells corrected. With Br 4p's potential cut off at 1.60, 1.87 and 2.19 Å, the gap is 3.41, 3.51 and 3.35 eV, against 2.33 without it, so 1.83 Å was taken, at the peak of a curve through those. With Sn 5s's potential cut off at 0.90, 1.05 and 1.23 Å, the gap is 3.49, 3.51 and 3.47 eV, against 3.34 without it, so 1.03 Å was taken, at the peak of a curve through those.", "With the correction, the projection is 61% Br p and 36% Sn s at the valence top, and 90% Sn p at the conduction bottom.", "Band gap in r²SCAN+rVV10 itself, by our DFT code in the ground state: 2.54 eV, indirect, from a point near k = (0.3, 0.3, 1) to the zone-boundary point k = (0, 0, 1)."]}, "run_times": {"this_calculation": ["VASP, PBEsol-1/2 ground state and band-edge search, with the coarser runs that choose the correction (16 atoms, 16 k-points): 22 min on 16 vCPUs (AMD EPYC)."]}}